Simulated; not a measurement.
{"formula": "Y6Co2Sn", "space_group": "Immm", "property": "orbital make-up of the electronic states", "method": {"name": "r²SCAN, with Löwdin's projections of the states", "program": "our DFT code", "known_error": "In our tests on 61 crystals, our DFT code and VASP agreed within 0.05 eV on a centre and 1 point on a share nine times in ten, but another choice of orbitals often changes a share by 10 to 60% of itself, and typically moves a centre by 0.1 eV, or by 0.3 for an early metal's d and 0.7 for a metal's p."}, "notes": ["Our DFT code projects the states on free atoms' orbitals, made orthogonal by Löwdin's method, and our own script averages over energy, so counts and shares are approximate.", "A shell's centre is the mean energy of the middle 80% of its filled states, over all its element's atoms, and its marks are the means around their 10% and 90% points. Its count includes its share of the bonds, so a formally empty shell has one too.", "Energies are from the Fermi level, and states are counted down to −12 eV, or −17 for Y 4d, Sn 5s and Sn 5p. A shell may have gaps between its marks, so its centre is a mean and needn't be a level. Weight in a distant band can pull a mark far out, and the centre too.", "Densities of states are of both spins, and are converged to about 5%, except beside narrow peaks and in dips. Those at the Fermi level are averaged over about 0.1 eV, so beside a steep edge they take in its tail.", "The rest of the states lies in shells that aren't named, such as most elements' outer s, or in no orbital, as between the atoms. Most metals' empty p shells aren't projected on, so their neighbours' counts and shares take in part of that weight.", "The d shell of Y is wide enough to take in part of the neighbours' states, so its weight in the filled states and at the Fermi level can be too high.", "These states are calculated without spin–orbit coupling, which would split Sn 5p.", "The remaining notes are on the crystal's structure and ground state.", "r²SCAN puts the magnetic metals Cr, Fe and Co too low in energy beside many of their compounds, so one that has been made can seem unstable, most of all where that element is among its competing phases.", "r²SCAN can give a metal moments that are too large, or that the real one lacks, and can choose the wrong order."], "caution": "The crystal's structure or ground state is in some doubt; see the notes after the results.", "values": {"filled_shells": {"Y 4d": {"electrons_per_atom": 2.1, "centre_eV": -1.53, "lower_mark_eV": -3.3, "upper_mark_eV": -0.3}, "Co 3d": {"electrons_per_atom": 7.9, "centre_eV": -1.86, "lower_mark_eV": -3.1, "upper_mark_eV": -0.7}, "Sn 5s": {"electrons_per_atom": 1.4, "centre_eV": -7.67, "lower_mark_eV": -8.0, "upper_mark_eV": -5.8}, "Sn 5p": {"electrons_per_atom": 3.2, "centre_eV": -2.29, "lower_mark_eV": -3.5, "upper_mark_eV": -1.0}}, "states_at_the_fermi_level_per_eV_per_atom": 0.54, "mean_states_per_eV_per_atom_in_ranges_from_the_fermi_level": {"−1.5 to 0 eV": 1.0, "−0.3 to 0 eV": 0.7, "0 to 0.3 eV": 0.45, "0 to 1.5 eV": 1.2}, "shares_at_the_fermi_level_percent": {"Y 4d": 62, "Co 3d": 20, "Sn 5p": 2, "the rest": 15}, "states_at_the_fermi_level_per_eV_per_atom_of_its_element": {"Y 4d": 0.51, "Co 3d": 0.48, "Sn 5s": 0.013, "Sn 5p": 0.12}}, "structure": {"cell": {"a": 9.587, "b": 9.708, "c": 9.965}, "sites": [["Y", "8l", 0, 0.2864, 0.228], ["Y", "8m", 0.1985, 0, 0.1839], ["Y", "8n", 0.2876, 0.3159, 0], ["Co", "4g", 0, 0.1147, 0], ["Co", "4i", 0, 0, 0.3912], ["Sn", "2b", 0, 0.5, 0.5], ["Sn", "2d", 0.5, 0, 0.5]], "relaxed_in": "r²SCAN", "starting_structure": "a calculated one from the Materials Project"}, "ground_state": {"method": "r²SCAN", "program": "our DFT code", "energy_above_hull_meV_per_atom": 33, "magnetic_order": "ferrimagnetic", "kind_of_order_is_decided_in_this_method": false}, "notes_on_the_results": {"notes": ["Within 1.5 eV of the Fermi level the density of states, per eV and atom and averaged over about 0.1 eV, is highest (1.56) at +0.75 eV. Within 1.5 eV of the Fermi level it is lowest (0.45) at +0.15 eV.", "The remaining notes are on the crystal's structure and ground state.", "The magnetic order is undecided, since the lowest states are too close to rank with confidence."]}, "run_times": {"this_property": ["Our DFT code, r²SCAN single point with density of states (18 atoms, 5×5×5 k-mesh, 10×10×10 k-mesh for the density of states, spin-polarised): 3.4 min on 16 vCPUs (Intel Xeon)."]}}